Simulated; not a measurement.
{"formula": "Sc5Ga2Bi", "space_group": "I4/mcm", "property": "orbital make-up of the electronic states", "method": {"name": "r²SCAN, with Löwdin's projections of the states", "program": "our DFT code", "known_error": "In our tests on 61 crystals, our DFT code and VASP agreed within 0.05 eV on a centre and 1 point on a share nine times in ten, but another choice of orbitals often changes a share by 10 to 60% of itself, and typically moves a centre by 0.1 eV, or by 0.3 for an early metal's d and 0.7 for a metal's p."}, "notes": ["Our DFT code projects the states on free atoms' orbitals, made orthogonal by Löwdin's method, and our own script averages over energy, so counts and shares are approximate.", "A shell's centre is the mean energy of the middle 80% of its filled states, over all its element's atoms, and its marks are the means around their 10% and 90% points. Its count includes its share of the bonds, so a formally empty shell has one too.", "Energies are from the Fermi level, and states are counted down to −17 eV. A shell may have gaps between its marks, so its centre is a mean and needn't be a level. Weight in a distant band can pull a mark far out, and the centre too.", "Densities of states are of both spins, and are converged to about 5%, except beside narrow peaks and in dips. Those at the Fermi level are averaged over about 0.1 eV, so beside a steep edge they take in its tail.", "The rest of the states lies in shells that aren't named, such as most elements' outer s, or in no orbital, as between the atoms. Most metals' empty p shells aren't projected on, so their neighbours' counts and shares take in part of that weight.", "The d shell of Sc is wide enough to take in part of the neighbours' states, so its weight in the filled states and at the Fermi level can be too high.", "These states are calculated without spin–orbit coupling, which would split Bi 6p."], "caution": "The crystal's structure or ground state is in some doubt; see the notes after the results.", "values": {"filled_shells": {"Sc 3d": {"electrons_per_atom": 1.8, "centre_eV": -1.43, "lower_mark_eV": -4.7, "upper_mark_eV": -0.2}, "Ga 4s": {"electrons_per_atom": 1.2, "centre_eV": -6.49, "lower_mark_eV": -7.9, "upper_mark_eV": -3.7}, "Ga 4p": {"electrons_per_atom": 2.8, "centre_eV": -1.98, "lower_mark_eV": -4.9, "upper_mark_eV": -0.8}, "Bi 6s": {"electrons_per_atom": 1.6, "centre_eV": -11.72, "lower_mark_eV": -11.9, "upper_mark_eV": -10.1}, "Bi 6p": {"electrons_per_atom": 4.0, "centre_eV": -3.34, "lower_mark_eV": -4.4, "upper_mark_eV": -1.6}}, "states_at_the_fermi_level_per_eV_per_atom": 0.85, "mean_states_per_eV_per_atom_in_ranges_from_the_fermi_level": {"−1.5 to 0 eV": 0.77, "−0.3 to 0 eV": 0.76, "0 to 0.3 eV": 0.96, "0 to 1.5 eV": 0.89}, "shares_at_the_fermi_level_percent": {"Sc 3d": 86, "Ga 4p": 5, "Bi 6p": 1, "the rest": 8}, "states_at_the_fermi_level_per_eV_per_atom_of_its_element": {"Sc 3d": 1.16, "Ga 4s": 0.009, "Ga 4p": 0.18, "Bi 6s": 0.004, "Bi 6p": 0.042}}, "structure": {"cell": {"a": 7.384, "c": 12.904}, "sites": [["Sc", "4c", 0, 0, 0], ["Sc", "16l", 0.1589, 0.6589, 0.1425], ["Ga", "8h", 0.3662, 0.8662, 0], ["Bi", "4a", 0, 0, 0.25]], "relaxed_in": "r²SCAN", "starting_structure": "a calculated one from the Alexandria database"}, "ground_state": {"method": "r²SCAN", "program": "our DFT code", "energy_above_hull_meV_per_atom": 2, "magnetic_order": "ferromagnetic"}, "notes_on_the_results": {"notes": ["Within 1.5 eV of the Fermi level the density of states, per eV and atom and averaged over about 0.1 eV, is highest (1.35) at +0.60 eV. It stays above half of that from −0.42 to +1.03 eV. Within 1.5 eV of the Fermi level it is lowest (0.43) at −0.60 eV.", "The remaining notes are on the crystal's structure and ground state.", "DFT often gives a metal weak moments that the real one lacks, so this one's may not be real."]}, "run_times": {"this_property": ["Our DFT code, r²SCAN single point with density of states (16 atoms, 6×6×6 k-mesh, 10×10×10 k-mesh for the density of states, spin-polarised): 72 s on 16 vCPUs (AMD EPYC)."]}}